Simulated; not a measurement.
{"formula": "Tl3Cd2SbO6", "space_group": "C2/m", "property": "band gap", "method": {"name": "HSE06, without phonons or spin–orbit coupling, but for the values that name the coupling", "program": "dft", "known_error": "In our tests on 31 oxides and halides of Zn, Cd, Ga, In, Ge, Sn or Sb, HSE06's gap was nearly always narrower than the measured one, by 0.55 eV on average."}, "notes": ["HSE06's band edges were sought on its k-mesh, at points where the ground state's bands lie at or near their edges, and where its own levels pointed to a narrower gap. So a place that symmetry doesn't fix is usually taken from those bands, and is only rough.", "The change that spin–orbit coupling makes to the gap is from HSE06 made self-consistent with it.", "Coordinates of k are in the reciprocal axes of the conventional cell."], "values": {"band_gap_eV": 1.43, "gap_type": "indirect", "valence_top_at": "near k = (0, 0.4, 0)", "conduction_bottom_at": "zone-boundary point k = (0, 1, 0)", "least_direct_gap_eV": 1.89, "least_direct_gap_at": "zone-boundary point k = (0, 0, 0.5)", "band_gap_with_spin_orbit_eV": 1.29, "least_direct_gap_with_spin_orbit_eV": 1.82}, "structure": {"cell": {"a": 5.819, "b": 10.154, "c": 6.602, "beta": 105.36}, "sites": [["Tl", "2a", 0, 0, 0], ["Tl", "4g", 0, 0.3296, 0], ["Cd", "4h", 0, 0.1666, 0.5], ["Sb", "2d", 0, 0.5, 0.5], ["O", "4i", 0.2771, 0, 0.6925], ["O", "8j", 0.2048, 0.3568, 0.6661]], "relaxed_in": "r²SCAN", "starting_structure": "a calculated one from the Alexandria database"}, "ground_state": {"method": "r²SCAN", "program": "dft", "energy_above_hull_meV_per_atom": 40, "band_gap_eV": 1.04, "band_gap_with_spin_orbit_eV": 0.91, "magnetic_order": "none"}, "run_times": {"this_property": ["HSE06 single point with band energies, 2 runs (12 atoms): 17 s (3×3×3 k-mesh, bands at 4 k-points) and 19 s (100 k-points, bands at 6 k-points) on 16 vCPUs.", "HSE06+SOC single point with band energies (12 atoms, 3×3×3 k-mesh, bands at 4 k-points): 2.4 min on 16 vCPUs (Intel Xeon).", "Together these used 47 vCPU-minutes."]}}